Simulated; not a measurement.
{"formula": "V6WMo5", "space_group": "Immm", "property": "plasma frequency and Fermi velocity", "method": {"name": "r²SCAN", "program": "The DFT code and BoltzTraP2 26.3.1", "known_error": "In our tests on 28 metals, its plasma frequencies missed the measured ones by 13% in the median and were mostly too high, most of all in the magnets Fe and FeSn, at 1.7 and 2.6 times the measured."}, "notes": ["BoltzTraP2 interpolated the bands from 4063 irreducible k-points. The sums over the Fermi surface are at 300 K, without spin–orbit coupling. The plasma frequency is Drude's, unscreened. All electrons are taken to have one mean free path λ, which isn't calculated. Correlations that make electrons heavier are left out."], "values": {"plasma_frequency_eV": 7.29, "rms_fermi_velocity_1e5_m_per_s": 6.89, "resistivity_times_mean_free_path_1e-16_ohm_m2": 6.75, "lowest_plasma_frequency_eV": 6.82, "highest_plasma_frequency_eV": 7.71, "resistivity_times_mean_free_path_along_best_axis_1e-16_ohm_m2": 6.07, "resistivity_times_mean_free_path_along_worst_axis_1e-16_ohm_m2": 7.65}, "structure": {"cell": {"a": 4.324, "b": 6.126, "c": 12.966}, "sites": [["V", "4g", 0, 0.2512, 0], ["V", "8l", 0, 0.2494, 0.3329], ["W", "2b", 0, 0.5, 0.5], ["Mo", "2c", 0.5, 0.5, 0], ["Mo", "4i", 0, 0, 0.1658], ["Mo", "4j", 0.5, 0, 0.3331]], "relaxed_in": "r²SCAN", "starting_structure": "a calculated one from the Alexandria database"}, "ground_state": {"method": "r²SCAN", "program": "dft", "energy_above_hull_meV_per_atom": 2, "magnetic_order": "none"}, "notes_on_the_results": {"notes": ["The plasma frequency is 7.71 eV along b, 7.33 along c and 6.82 along a, with a root mean square of 7.29. On their own k-mesh, these sums have 0.61 states per eV and atom at the Fermi level.", "The resistivity times λ is 6.07 × 10⁻¹⁶ Ω m² along b, 6.70 along c and 7.65 along a, with a harmonic mean of 6.75."]}, "run_times": {"this_property": ["r²SCAN single point with band energies, 13 runs (12 atoms, 243 k-points): from 8 s (bands at 93 k-points) to 33 s (bands at 1,016 k-points) on 16 vCPUs (AMD EPYC), summing to 4.9 min.", "BoltzTraP2, band interpolation and Boltzmann transport, 4 runs (12 atoms, 14 bands): from 8 s (93 irreducible k-points) to 19 s (1,331 irreducible k-points) on 4 vCPUs (Intel Xeon), summing to 51 s.", "BoltzTraP2, band interpolation and Boltzmann transport (12 atoms, 14 bands, 4,063 irreducible k-points): 89 s on 32 vCPUs (AMD EPYC).", "Together these used 2.2 vCPU-hours."]}}